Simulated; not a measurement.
{"subject": "Diffusion of one F adatom on Rh(110)", "series": ["Adatoms on Rh(110), in which the adatom changes", "F adatoms on metals' fcc (110) faces, in which the substrate's metal changes"], "substrate": "The cell has Rh₈₄ and one adatom, in 10.69 × 11.34 Å at 90°, and is 23.5 Å high. It was cut from the fcc crystal (a = 3.780 Å in PBEsol), with close-packed rows along x, and its lowest 36 atoms are held. The clean slab was relaxed in each semilocal method, also from one random shake, which found nothing lower by over 0.02 eV. No other reconstruction was tried, whatever the real face does.", "method": {"PBEsol": "Plane-wave PAW in the DFT code, with a cutoff of 510 eV (the middle of a smooth one), 3 × 3 k-points centred on Γ, Gaussian smearing of 0.15 eV extrapolated to zero, and a dipole correction. Sites and saddles were run without spin, unless a test of each found a lower magnetic state. Each site and saddle is converged to 0.03 eV/Å on DFT's own forces, and each saddle's DFT curvature along its path is negative or nearly zero, unless a doubt says otherwise. Forces had an SCF tolerance of 1e-6 eV an atom, which is looser than the default. Each energy had the default, and the program's search for lower electronic states. In a magnetic slab that search keeps the order of the slab's moments.", "r²SCAN+rVV10": "Converged in the same way at its own lattice constant (+0.2%), with a cutoff of 570 eV. Its points began at PBEsol's, and it had no search of its own for other sites or paths.", "RPBE": "Converged in the same way at its own lattice constant (+1.9%), with a cutoff of 510 eV. Its points began at PBEsol's, and it had no search of its own for other sites or paths.", "search": "The learned potential PET-MAD-S v1.6.0 and then PET-OMAD-S v1.0.0, corrected to this case's 18 PBEsol points, proposed the structures. From 7 unlike places it found 3 sites and traced 4 paths between sites. Exchange with the surface's atoms isn't covered. Every energy here is DFT's, but which sites a saddle joins, and the stability of each point in other directions, rest on that corrected potential.", "left_out": "The energies have no zero-point or thermal part, and no spin–orbit coupling. The cell is neutral, and the surface has no defects but those named."}, "known_errors": ["Against 87 measured barriers on flat faces, mostly of metals, r²SCAN+rVV10's median error is 26% (0.08 eV), more often too high than too low, which misses our mark of 20%. Between cases that share an adatom or a substrate and differ by over 0.1 eV, it has the right order in 169 of 186 pairs, with a mean error of 47% of the mean difference. The measurements have errors too, and those of different laboratories sometimes differ severalfold. On the 67 that all three have, the median errors are 25% in r²SCAN+rVV10, 26% in PBEsol and 19% in RPBE.", "Against 26 measured adsorption energies of metal atoms, nearly all on metals, r²SCAN+rVV10's median error is 26% (0.53 eV; always guessing the measured median gives 15%), and it binds too strongly in 21. That misses our mark of 10%.", "A harder search from other starts, begun on another potential, was made for 24 random cases of this sort. It changed none of 31 barriers by over 0.03 eV, and 2 more had a value in only one of the searches. Rearranged structures are only met by chance, and it met one over 0.1 eV below the usual search's lowest in 1 of those cases. In one its lowest site was 1.6 eV (20%) higher.", "In 15 random cases on flat metals, two more layers with a finer k-mesh and more vacuum changed barriers by a mean of 0.01 eV (2% of their mean size) and at most 0.03 eV, and adsorption energies by a mean of 0.04 eV (1% or less of their mean size) and at most 0.14 eV. In 1 case the larger cell gave no barrier. In one more the two cells' lowest sites were unlike structures, 2.8 eV apart.", "In 11 random cases on flat metals, a wider cell changed barriers by a mean of 0.01 eV (3% of their mean size) and at most 0.07 eV, and adsorption energies by a mean of 0.04 eV (1% of their mean size) and at most 0.11 eV. In one more the two cells' lowest sites were unlike structures, 1.1 eV apart."], "meanings": "An adsorption energy is from the clean slab and the free atom, and is negative where the atom binds. A barrier for hopping is the highest saddle on the lowest route that was found from the adatom's lowest site to a copy of it, less that site's energy. A structure counts as rearranged, and not as a site, if an atom of the slab has left its place, or if the adatom lies over 2 Å below where it would touch the slab from above (by covalent radii).", "doubts": ["Some of these results are doubtful; see the notes after them."], "energies_eV": {"barrier for hopping, in the easiest direction": {"PBEsol": 0.159, "r²SCAN+rVV10": 0.156, "RPBE": 0.07}, "barrier for hopping, in any other direction": {"PBEsol": 0.212, "r²SCAN+rVV10": 0.188, "RPBE": 0.195}, "adsorption energy": {"PBEsol": -4.234, "r²SCAN+rVV10": -3.959, "RPBE": -3.616}}, "agreement_between_methods": ["The barrier for hopping spans 0.089 eV among these 3 methods, or 69% of their mean size.", "The adsorption energy spans 0.618 eV among these 3 methods, or 16% of their mean size.", "They agree on the sign of each energy that more than one of them gives."], "rates_per_second": {"about": "At 25, 100, 250 and 400 °C, for crossing one copy of that saddle from the site that its barrier counts from, by transition-state theory with no tunnelling or recrossing. Every method takes PBEsol's prefactors, which treat the adatom alone, on a held slab, as a quantum harmonic oscillator. The prefactors haven't been checked against measurements, and an error of 0.1 eV in a barrier changes a rate 49-fold at 25 °C and 5.6-fold at 400 °C.", "hopping, in the easiest direction": {"prefactor": "7.2e12, 7.3e12, 7.4e12, 7.5e12 (from vibrations of 2.2, 5.5 and 11.1 THz at the site, and 1.2 and 14.6 THz across the saddle)", "note": "The barrier is under 3 kT from 25 °C in RPBE, and from 400 °C in PBEsol and r²SCAN+rVV10. The motion is then no longer by separate hops, and the rate is only a scale.", "PBEsol": "1.5e10, 5.2e10, 2.2e11, 4.8e11", "r²SCAN+rVV10": "1.7e10, 5.7e10, 2.3e11, 5.1e11", "RPBE": "4.7e11, 8.3e11, 1.6e12, 2.2e12", "fastest_over_slowest": "32, 16, 7.2, 4.6"}, "hopping, in any other direction": {"prefactor": "3.5e12, 3.5e12, 3.5e12, 3.5e12 (from vibrations of 2.2, 5.5 and 11.1 THz at the site, and 3.2 and 12.2 THz across the saddle)", "PBEsol": "9.2e8, 4.8e9, 3.2e10, 9.1e10", "r²SCAN+rVV10": "2.3e9, 1.0e10, 5.4e10, 1.4e11", "RPBE": "1.8e9, 8.2e9, 4.7e10, 1.2e11", "fastest_over_slowest": "2.5, 2.1, 1.7, 1.5"}}, "routes_in_PBEsol": {"barrier for hopping, in the easiest direction": "The route runs along the close-packed rows. On the corrected potential the route has 2 moves, of 1.4 and 1.4 Å, and advances by (2.7, 0.0) Å.", "barrier for hopping, in any other direction": "The route runs across the close-packed rows. On the corrected potential the route has 4 moves, of 1.4, 2.0, 2.0 and 1.4 Å, and advances by (0.0, 3.8) Å."}, "sites_and_saddles_in_PBEsol": {"lowest site": {"place": "a short bridge, on a row", "nearest_neighbours_A": "2 Rh at 2.09", "height_over_the_clean_slab's_outermost_atom_A": 1.65, "most_displaced_atom_of_the_slab": "Rh, by 0.06 Å", "adatom's_Bader_charge_e": -0.6, "adatom's_Hirshfeld_moment_muB": 0.0, "change_in_the_work_function_eV": 0.26, "atoms_around_the_adatom_A": "F 0.00 0.00 0.00; Rh 1.35 0.00 -1.59; Rh -1.35 0.00 -1.59; Rh 0.00 1.90 -2.87; Rh 0.00 -1.90 -2.87; Rh -2.67 1.88 -2.84; Rh 2.67 1.88 -2.84; Rh 2.67 -1.88 -2.84; Rh -2.67 -1.88 -2.84; Rh 1.34 3.78 -1.65; Rh -1.34 3.78 -1.65; Rh 1.34 -3.78 -1.65; Rh -1.34 -3.78 -1.65; Rh 4.02 0.00 -1.65; Rh -4.02 0.00 -1.65"}, "saddle of the hop in the easiest direction": {"energy_over_the_lowest_site_eV": 0.159, "place": "0.5 Å from the site atop an atom", "nearest_neighbours_A": "1 Rh at 1.92", "height_over_the_clean_slab's_outermost_atom_A": 1.91, "most_displaced_atom_of_the_slab": "Rh, by 0.07 Å", "adatom's_Bader_charge_e": -0.58, "adatom's_Hirshfeld_moment_muB": 0.0, "change_in_the_work_function_eV": 0.39, "adatom's_rough_share_of_the_motion_along_the_path": 0.98, "atoms_around_the_adatom_A": "F 0.00 0.00 0.00; Rh -0.55 0.10 -1.84; Rh 2.16 0.09 -1.90; Rh 0.80 -1.79 -3.12; Rh -3.24 0.09 -1.91; Rh 0.80 1.98 -3.11; Rh -1.87 -1.78 -3.10; Rh -1.87 1.96 -3.10; Rh -0.54 -3.69 -1.92"}, "saddle of the hop in another direction": {"energy_over_the_lowest_site_eV": 0.212, "place": "0.4 Å from a long bridge, in the trough", "nearest_neighbours_A": "1 Rh at 1.98", "height_over_the_clean_slab's_outermost_atom_A": 1.47, "most_displaced_atom_of_the_slab": "Rh, by 0.08 Å", "adatom's_Bader_charge_e": -0.61, "adatom's_Hirshfeld_moment_muB": 0.0, "change_in_the_work_function_eV": 0.25, "adatom's_rough_share_of_the_motion_along_the_path": 0.94, "atoms_around_the_adatom_A": "F 0.00 0.00 0.00; Rh 0.00 1.39 -1.41; Rh 0.00 -2.28 -1.44; Rh -1.35 -0.44 -2.71; Rh 1.35 -0.44 -2.71; Rh 2.70 1.44 -1.47; Rh -2.70 1.44 -1.47; Rh 2.68 -2.33 -1.47; Rh -2.68 -2.32 -1.47"}, "other site 1": {"energy_over_the_lowest_site_eV": 0.15, "place": "the site atop an atom", "nearest_neighbours_A": "1 Rh at 1.91", "height_over_the_clean_slab's_outermost_atom_A": 1.99, "most_displaced_atom_of_the_slab": "Rh, by 0.08 Å", "adatom's_Bader_charge_e": -0.58, "adatom's_Hirshfeld_moment_muB": 0.0, "change_in_the_work_function_eV": 0.42, "atoms_around_the_adatom_A": "F 0.00 0.00 0.00; Rh 0.02 -0.02 -1.91; Rh -2.69 -0.02 -1.99; Rh 2.73 -0.02 -1.99; Rh -1.32 1.85 -3.18; Rh 1.35 1.85 -3.18; Rh -1.32 -1.90 -3.18; Rh 1.35 -1.89 -3.18"}}, "clean_surface": {"work_function_eV": {"PBEsol": 4.78, "r²SCAN+rVV10": 4.71, "RPBE": 4.5}, "top_layer's_d_band_centre_from_the_Fermi_level_eV": {"PBEsol": {"Rh": -1.75}}, "largest_Hirshfeld_moment_of_an_atom_muB": {"PBEsol": 0.0, "r²SCAN+rVV10": 0.97, "RPBE": 0.0}}, "free_atom": {"moment_muB": {"PBEsol": 1.0, "r²SCAN+rVV10": 1.0, "RPBE": 1.0}}, "notes_on_the_results": {"doubts": ["The clean slab is magnetic in r²SCAN+rVV10 (up to 0.97 μB on an atom), but not in PBEsol and RPBE. That magnetism may be an error of the functional, which its values then carry."]}, "run_times": ["r²SCAN+rVV10 relaxation of a bulk metal in the DFT code (1 atoms): 9 s on 8 vCPUs (AMD EPYC).", "r²SCAN+rVV10 relaxation of a clean slab (84 atoms): 2,043 s on 16 vCPUs (AMD EPYC).", "PBEsol relaxation of a bulk metal in the DFT code (1 atoms): 8 s on 8 vCPUs (AMD EPYC).", "PBEsol relaxation of a clean slab, 2 runs (84 atoms): 88 to 456 s each on 16 vCPUs (AMD EPYC).", "search for sites and paths on the learned potential PET-MAD-S v1.6.0 (85 atoms): 122 s on 8 vCPUs (Intel Xeon).", "PBEsol single points that steer the search in the DFT code, 3 runs (85 atoms): 11 to 18 s each on one H100.", "search for sites and paths on the learned potential PET-OMAD-S v1.0.0, corrected to the DFT points so far, 3 runs (85 atoms): 116 to 310 s each on 8 vCPUs (AMD EPYC, Intel Xeon).", "PBEsol points that settle a minimum, and its search for lower states, in the DFT code, 2 runs (85 atoms): 46 to 59 s each on one H100.", "PBEsol points that settle a saddle, and its search for lower states, in the DFT code, 2 runs (85 atoms): 41 to 43 s each on one H100.", "PBEsol single point of a clean slab, with the search for lower states, in the DFT code (84 atoms): 34 s on one H100.", "PBEsol states of a free atom in the DFT code (1 atoms): 11 s on 8 vCPUs (AMD EPYC).", "PBEsol single points for the adatom's vibrations in the DFT code, 3 runs (85 atoms): 23 to 30 s each on one H100.", "r²SCAN+rVV10 single point of a clean slab, with the search for lower states, in the DFT code (84 atoms): 1,263 s on 16 vCPUs (Intel Xeon).", "r²SCAN+rVV10 states of a free atom in the DFT code (1 atoms): 36 s on 8 vCPUs (AMD EPYC).", "r²SCAN+rVV10 points that settle a minimum, and its search for lower states, in the DFT code, 2 runs (85 atoms): 45 to 47 s each on one H100.", "r²SCAN+rVV10 points that settle a saddle, and its search for lower states, in the DFT code, 2 runs (85 atoms): 74 to 77 s each on one H100.", "RPBE relaxation of a bulk metal in the DFT code (1 atoms): 8 s on 8 vCPUs (AMD EPYC).", "RPBE relaxation of a clean slab, 2 runs (84 atoms): 84 to 387 s each on 16 vCPUs (AMD EPYC).", "RPBE single point of a clean slab, with the search for lower states, in the DFT code (84 atoms): 31 s on one H100.", "RPBE states of a free atom in the DFT code (1 atoms): 22 s on 8 vCPUs (AMD EPYC 9755).", "RPBE points that settle a minimum, and its search for lower states, in the DFT code, 2 runs (85 atoms): 37 to 39 s each on one H100.", "RPBE points that settle a saddle, and its search for lower states, in the DFT code, 2 runs (85 atoms): 45 to 55 s each on one H100."]}